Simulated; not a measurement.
{"material": "amorphous Si₈₀Sr₁₄Ti₆ oxide", "family": "silicate, aluminate and oxynitride glasses", "design": {"Al": 0, "Mg": 0, "Sr": 14, "La": 0, "Y": 0, "Sc": 0, "Ta": 0, "Ti": 6, "nitrogen": 0}, "nominal_atomic_percent": {"Si": 27.97, "Sr": 4.89, "Ti": 2.1, "O": 65.03}, "method": "A learned potential (a NEP fitted to r²SCAN) cooled 16 melts of about 400 atoms from 3976 K at 7 K/ps in LAMMPS. Anions were kept from pairing in the melts, and any percentage of N in the name is of the anions. The densities and neighbours are the potential's, at 300 K, over the 16 that stayed amorphous. The mean coordination counts the anions around a cation, which lie within 2.1 Å of Si, 3.3 Å of Sr and 2.55 Å of Ti. The neighbours are counted in the same way. The rest are means over small cells, which the potential quenched faster. r²SCAN in the DFT code relaxed the atoms without spin, in a cell whose volume the potential had set, and HSE06 was run on the result. A gap lies between a cell's highest filled and lowest empty levels at Γ, so tail and defect states count. The formation energy is from the elements' crystals and O₂ and N₂ molecules, with no correction. The quench is many orders of magnitude faster than any real melt's, and the glass has no hydrogen or pores, so a deposited film may be denser or lighter. This composition may crystallise or unmix when it is really melted.", "check_against_measurements": {"summary": "This method's density was compared with 56 measurements on bulk silicate, aluminate and oxynitride glasses, of which 23 were new after the potential's last refit. It was 4% low on average and 11% low at worst, in the only glass with Ta, and a change between two glasses was off by 3.7% (root mean square). Only one glass had Ti, and every one with nitrogen also had Mg, Sr, Sc, Y or La. The number density is the same quantity over the known mean mass, so it has the same errors. No deposited film was compared, and nor was any gap, formation energy or coordination number.", "properties": {"density": {"bar": "met", "least_change_taken_as_resolved": "8%"}, "number density": {"bar": "met", "least_change_taken_as_resolved": "8%"}}}, "density_g_per_cm3": {"mean": 2.573, "standard_error": 0.012}, "atoms_per_nm3": {"mean": 65.787, "standard_error": 0.294}, "mean_coordination": {"mean": 4.41, "standard_error": 0.011}, "formation_energy_ev_per_atom": {"mean": -2.994, "standard_error": 0.005}, "r2scan_gap_ev": {"mean": 3.469, "standard_error": 0.174}, "hse06_gap_ev": {"mean": 4.836, "standard_error": 0.178}, "each_glass_density_g_per_cm3": [2.536, 2.507, 2.616, 2.604, 2.505, 2.547, 2.526, 2.549, 2.613, 2.591, 2.551, 2.678, 2.622, 2.577, 2.557, 2.597], "neighbours": {"Si": {"O": {"number": 4.004, "distance_angstrom": 1.628}}, "Sr": {"O": {"number": 6.605, "distance_angstrom": 2.684}}, "Ti": {"O": {"number": 4.694, "distance_angstrom": 1.902}}}, "small_cells": {"asked": 6, "relaxed": 6, "with_hse06": 6, "whose_relaxation_ended_early": 0, "with_crystalline_order": 0}, "run_times": ["a learned potential's quench at 7 K/ps in LAMMPS, 4 melts to a run, 4 runs (400 to 401 atoms): 2,776 to 3,240 s each on 4 vCPUs (Intel Xeon).", "a learned potential's quench of 6 small cells in LAMMPS (80 atoms): 281 s on 4 vCPUs (AMD EPYC).", "r²SCAN relaxation, 6 runs (80 atoms): 26 to 94 s each on 16 vCPUs (AMD EPYC, Intel Xeon).", "r²SCAN single point, 6 runs (80 atoms): 6 to 11 s each on 16 vCPUs (AMD EPYC, Intel Xeon).", "HSE06 single point, 6 runs (80 atoms): 13 to 33 s each on 16 vCPUs (AMD EPYC, Intel Xeon)."]}